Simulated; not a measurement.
{"formula": "HfGaSi", "space_group": "Cmcm", "property": "optical response and colour of a metal", "method": {"name": "r²SCAN", "program": "dft", "known_error": "In our tests on 21 metals, its reflectance near 633 nm missed the measured one by 4 percentage points in the median, but by 19 to 28 in copper, TiN and AuAl₂, and in an earlier test by 38 in VN."}, "notes": ["The spectrum is that of independent particles, without local fields or spin–orbit coupling. The free electrons' damping isn't calculated, but taken as 0.1 eV. The transitions between bands are smeared by 0.1 eV, and their lifetimes, which would smooth peaks and dips, are left out.", "A reflectance is a flat surface's at normal incidence, and the colour is that of its mirror reflection in daylight. They and ε are means over polarisations. The film is free-standing and has that mean ε, and the sunlight is AM1.5G. The sphere is far smaller than the wavelength, and a value for a range is a mean over photon energy. The dip is the lowest clear local minimum from 390 to 750 nm, and its place is only rough.", "The lowest plasmon is taken as the first energy at which ε₁ rises through zero with an ε₂ under 2, or under 5 if that zero is sharp. The strongest peak of energy loss can lie far higher. Over 8 eV ε₁ often grazes zero, so the plasmon can be many eV wide, and another zero could have counted. Its energy hasn't been tested against measurement."], "values": {"unscreened_plasma_energy_of_free_electrons_eV": 5.14, "least_unscreened_plasma_energy_over_polarisations_eV": 4.21, "polarisation_of_plasmon_and_onset": "along a", "lowest_plasmon_eV": 17.6, "interband_onset_eV": null, "reflectance_percent": {"450 nm": 56, "550 nm": 48, "633 nm": 45, "650 nm": 45}, "permittivity_at_633_nm": {"ε1": 9.7, "ε2": 17}, "dip_in_reflectance": {"wavelength_nm": 650, "reflectance_percent": 45}, "interband_ε2": {"0.5 eV": 44, "0.75 eV": 29, "1 eV": 22, "1.25 eV": 18, "1.5 eV": 17, "2 eV": 17, "3 eV": 24, "5 eV": 13}, "colour_CIELAB": {"L*": 75, "a*": 0, "b*": -8, "C*": 8}, "sunlight_absorbed_by_an_opaque_piece_percent": 45, "daylight_through_a_10_nm_film_percent": 22, "width_of_hyperbolic_range_eV": 0.0, "absorption_of_a_small_sphere_in_water_um2_per_um3": {"400 to 700 nm": 8.9, "700 to 1350 nm": 6.8}, "mean_interband_ε2_from_800_to_2500_nm": 25}, "structure": {"cell": {"a": 3.771, "b": 14.505, "c": 3.699}, "sites": [["Hf", "4c", 0, 0.0952, 0.25], ["Ga", "4c", 0, 0.7516, 0.25], ["Si", "4c", 0, 0.4419, 0.25]], "relaxed_in": "r²SCAN", "starting_structure": "a calculated one from the Alexandria database"}, "ground_state": {"method": "r²SCAN", "program": "dft", "energy_above_hull_meV_per_atom": 42, "magnetic_order": "none"}, "notes_on_the_results": {"notes": ["The free electrons' plasma energy is 5.14 eV (5.6 along a, 4.2 along b and 5.5 along c). The plasmon is given for light polarised along a, where the crystal conducts best. That polarisation's ε₁ first rises through zero at 1.51 eV, but with an ε₂ of 13 that is too damped to count as a plasmon. The lowest zero that is sharp, or has little loss, is the plasmon at 17.60 eV.", "Up to 8 eV, the mean ε₂ of the transitions between bands has a local peak of 28 at 2.7 eV. For light polarised along a, the ε₂ of the transitions between bands is already over 1 at 0.3 eV, the lowest energy that is looked at, so no onset is given. A clear window, in which it stays under 1 just above the plasmon, is looked for only where the plasmon lies under 5 eV.", "At 633 nm, by axis, ε is 8.5 + 13i along a, 12 + 23i along b and 8.8 + 15i along c. Depending on the polarisation, it reflects 40% along a, 51% along b and 43% along c, a contrast of 11 points.", "Between 0.5 and 5 eV, a small sphere of it in water absorbs with its most prominent peak at 1.52 eV, where its cross-section for each volume is 8.7 μm² per μm³ and ε is 0.42 + 13i for the polarisation that absorbs most. By 5 eV that cross-section has risen further, to 44. The sphere's plasmon needs ε₁ near −3.5 and a small ε₂.", "From 2.73 eV to 3.72 eV, ε₁ is negative for one polarisation and positive for another, and that is the widest of several such stretches. But to count as hyperbolic it has to be larger in size than ε₂ in both, and no such range is 0.05 eV wide. Within that stretch it comes nearest at 3.24 eV, where ε is −1.4 + 21i along a, −5.6 + 20i along b and 5.2 + 20i along c."]}, "run_times": {"this_property": ["r²SCAN single point with independent-particle optics (6 atoms, 540 k-points, 85 bands, k·p interpolation between the k-points): 70 s on 4 vCPUs (AMD EPYC)."]}}